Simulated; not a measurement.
{"formula": "V2Ni2Ga", "space_group": "Cmmm", "property": "electric field gradients and quadrupole couplings", "method": {"name": "r²SCAN", "program": "our DFT code", "known_error": "In our tests on 74 crystals, none a known magnet or with a U, 83 quadrupole couplings lay typically 10% from the measured ones, but small ones can be far off, and in four salts with nearly degenerate d orbitals Fe's Mössbauer splittings were mostly 1.6 to 3 times too large."}, "notes": ["The gradients are for atoms at rest. Vzz is the tensor's principal value of largest size. A coupling is the size of eQVzz/h, for the isotope's tabulated quadrupole moment Q (Stone, IAEA, INDC(NDS)-0833, 2021).", "The gradient at Ni is less sure than the known error says. In our repeats of gradients over 0.3 × 10²¹ V/m² that passed our other checks, our DFT code's and VASP's sizes differed by over a quarter at 17 of 48 sites of Ni and 12 of 44 of Ir, against 4% of all others.", "The gradients are those of the magnetic state, whose order, uneven filling of the orbitals or slight distortion can give a site a gradient or an asymmetry that the structure's symmetry forbids. Where it makes a site's atoms differ, the largest is given. An NQR line leaves out the hyperfine field of that order, which would split it."], "caution": "Some of these results are doubtful; see the notes after them.", "values": {"sites": {"V": {"Vzz_1e21_V_per_m2": -1.7, "asymmetry": 0.11, "isotope": "51V", "quadrupole_coupling_size_MHz": 2.13, "highest_NQR_line_MHz": 0.456}, "Ni": {"Vzz_1e21_V_per_m2": -2.0, "asymmetry": 0.32, "isotope": "61Ni", "quadrupole_coupling_size_MHz": 7.85, "highest_NQR_line_MHz": 3.99}, "Ga": {"Vzz_1e21_V_per_m2": 6.96, "asymmetry": 0.29, "Vzz_axis": "along c (towards a neighbouring Ga)", "isotope": "69Ga", "quadrupole_coupling_size_MHz": 28.8, "highest_NQR_line_MHz": 14.6}}}, "structure": {"cell": {"a": 4.011, "b": 12.052, "c": 2.545}, "sites": [["V", "4i", 0, 0.1174, 0], ["Ni", "4j", 0, 0.302, 0.5], ["Ga", "2c", 0.5, 0, 0.5]], "relaxed_in": "r²SCAN", "starting_structure": "a calculated one from the Alexandria database"}, "ground_state": {"method": "r²SCAN", "program": "our DFT code", "energy_above_hull_meV_per_atom": 54, "magnetic_order": "antiferromagnetic"}, "notes_on_the_results": {"notes": ["By Löwdin's projections, Ga's p orbital along the axis of Vzz holds 0.77 electrons, and the two across it 0.99 each on average. These counts move charge from anions to cations, so they compare only between sites with like neighbours, and to about 0.03 electron. In our tests such counts followed large changes of a gradient, but not always those of about 10%.", "At V and Ni, a coarser mesh of k-points may change the gradient by up to a quarter, or by 0.04 × 10²¹ V/m² where it is small.", "The remaining notes are on the crystal's structure and ground state.", "Only some starts reach its moments, and DFT often gives such a metal moments that the real one lacks, so this one's may not be real."]}, "run_times": {"this_property": ["Our DFT code, r²SCAN single point with electric field gradients, 2 runs (10 atoms, spin-polarised): 57 s (1,568 k-points) and 2.2 min (3,388 k-points) on 16 vCPUs (AMD EPYC).", "Our DFT code, r²SCAN single point (10 atoms, 672 k-points, spin-polarised): 40 s on 16 vCPUs (AMD EPYC).", "Together these used 61 vCPU-minutes."]}}